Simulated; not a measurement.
{"formula": "Mg2MnPt9", "space_group": "P4/mmm", "property": "plasma frequency and Fermi velocity", "method": {"name": "r²SCAN", "program": "The DFT code and BoltzTraP2 26.3.1", "known_error": "In our tests on 28 metals, its plasma frequencies missed the measured ones by 13% in the median and were mostly too high, most of all in the magnets Fe and FeSn, at 1.7 and 2.6 times the measured."}, "notes": ["BoltzTraP2 interpolated the bands from 1800 irreducible k-points. The sums over the Fermi surface are at 300 K, without spin–orbit coupling. The plasma frequency is Drude's, unscreened. All electrons are taken to have one mean free path λ, which isn't calculated. Correlations that make electrons heavier are left out.", "These are the figures of the magnetic order that is given, and can change much with that order.", "The remaining notes are on the crystal's structure and ground state.", "r²SCAN can give a metal moments that are too large, or that the real one lacks, and can choose the wrong order."], "caution": "The crystal's structure or ground state is in some doubt; see the notes after the results.", "structure": {"cell": {"a": 3.921, "c": 11.768}, "sites": [["Mg", "2g", 0, 0, 0.3334], ["Mn", "1a", 0, 0, 0], ["Pt", "1c", 0.5, 0.5, 0], ["Pt", "2e", 0, 0.5, 0.5], ["Pt", "2h", 0.5, 0.5, 0.3326], ["Pt", "4i", 0, 0.5, 0.1649]], "relaxed_in": "r²SCAN", "starting_structure": "a calculated one from the Alexandria database"}, "values": {"plasma_frequency_eV": 5.22, "rms_fermi_velocity_1e5_m_per_s": 4.39, "resistivity_times_mean_free_path_1e-16_ohm_m2": 8.79, "lowest_plasma_frequency_eV": 4.57, "highest_plasma_frequency_eV": 5.52, "resistivity_times_mean_free_path_along_best_axis_1e-16_ohm_m2": 8.03, "resistivity_times_mean_free_path_along_worst_axis_1e-16_ohm_m2": 10.8, "spin_polarisation_of_current_percent": -6}, "ground_state": {"method": "r²SCAN", "program": "dft", "energy_above_hull_meV_per_atom": 0, "magnetic_order": "ferromagnetic", "kind_of_order_is_decided_in_this_method": false}, "notes_on_the_results": {"notes": ["The plasma frequency is 5.52 eV in the ab plane and 4.57 along c, with a root mean square of 5.22.", "The resistivity times λ is 8.03 × 10⁻¹⁶ Ω m² in the ab plane and 10.8 along c, with a harmonic mean of 8.79.", "The mean plasma frequency is 3.57 eV for the majority spin and 3.80 eV for the minority spin, which add in squares. In these sums the two spins have 0.43 and 0.39 states per eV and atom, with root-mean-square velocities of 4.16 and 4.64 × 10⁵ m/s. With one relaxation time, the current's spin polarisation is 6%, in favour of the minority spin.", "The remaining notes are on the crystal's structure and ground state.", "The magnetic order is undecided, since the lowest states are too close to rank with confidence."]}, "run_times": {"this_property": ["r²SCAN single point with band energies, 14 runs (12 atoms, 648 k-points, spin-polarised): from 23 s (bands at 56 k-points) to 50 s (bands at 320 k-points) on 16 vCPUs (AMD EPYC), summing to 8.9 min.", "BoltzTraP2, band interpolation and Boltzmann transport, 5 runs (12 atoms): from 6 s (25 bands, 56 irreducible k-points) to 34 s (23 bands, 1,800 irreducible k-points) on 4 vCPUs (AMD EPYC), summing to 70 s.", "Together these used 2.5 vCPU-hours."]}}